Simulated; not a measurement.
{"formula": "Cs2MnPdBr6", "space_group": "Fm-3m", "property": "magnetic ground state among collinear orders", "method": {"name": "r²SCAN+U+rVV10 (U = 1.7 eV on Mn)", "program": "dft", "known_error": "On oxides and halides with a U in our tests, it told rightly whether a magnet has a net moment or is an antiferromagnet in 158 of 184, missed measured ordered moments by 0.3 μB on average, and gave an order to 10 of 11 that really have none. Its competing phases and elements may have used any of our builds. Put on one zero, their energies agreed within 0.13 meV per atom in nine of ten, but about one magnetic run in fifty ended in another state."}, "notes": ["The moments are spins alone, and a site's is that within a sphere whose radius is about 0.4 of its atom's shortest bond."], "caution": "Some of these results are doubtful; see the notes after them.", "structure": {"cell": {"a": 10.632}, "sites": [["Cs", "8c", 0.25, 0.25, 0.25], ["Mn", "4a", 0, 0, 0], ["Pd", "4b", 0.5, 0.5, 0.5], ["Br", "24e", 0.2492, 0, 0]], "relaxed_in": "r²SCAN+U+rVV10 (U = 1.7 eV on Mn)", "starting_structure": "a calculated one from the Open Quantum Materials Database"}, "values": {"magnetic_order": "ferrimagnetic", "kind_of_order_is_decided_in_this_method": true, "net_moment_μB_per_formula_unit": 3.0, "magnetisation_T": 0.12, "site_moments_μB": {"Mn": 4.38, "Pd": -1.07, "Br": -0.07}, "list_of_orders": [{"order": "parallel spins on Mn with Pd opposed", "energy_meV_per_magnetic_atom": 0}, {"order": "spins opposed in 2/3 of the Mn–Mn pairs at 7.52 Å", "energy_meV_per_magnetic_atom": 28}, {"order": "spins opposed in 1/4 of the Mn–Mn pairs at 7.52 Å", "energy_meV_per_magnetic_atom": 37}, {"order": "spins opposed in half of the Mn–Mn pairs at 7.52 Å", "energy_meV_per_magnetic_atom": 67}]}, "ground_state": {"method": "r²SCAN+U+rVV10", "program": "dft", "energy_above_hull_meV_per_atom": 45}, "notes_on_the_results": {"notes": ["By their coarse meshes of k-points, the list's energies can be several meV off.", "Spins are opposed in all of the Mn–Pd pairs at 5.32 Å and in none of the Mn–Mn pairs at 7.52 Å. The pairs that Br bridges at over 140° are Mn–Br–Pd at 5.32 Å (180°), all opposed.", "This is the lowest state found from 11 collinear starts. The list's distances and energies, per Mn or Pd atom, are from rougher runs with fewer k-points, on the structure relaxed from parallel spins. With the two compared states relaxed and with the full k-points, the best other state whose large spins aren't parallel lies 26 meV per Mn or Pd atom higher. The list leaves out further states, from +73 up.", "The electrons with a U may settle in several states, and this is the lowest that a search found in this cell.", "The crystal has moments on Pd, which has no U, and in our tests on such compounds so narrow a gap in r²SCAN+U+rVV10 was typically a seventh of HSE06's."]}}